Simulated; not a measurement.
{"formula": "YRhP", "space_group": "P2_13", "property": "electric field gradients and quadrupole couplings", "method": {"name": "r²SCAN", "program": "dft", "known_error": "In our tests on 74 crystals, 83 quadrupole couplings of various elements lay typically 10% from the measured ones, and within 25% four times in five, though small ones can be far off."}, "notes": ["The gradients are for atoms at rest. Vzz is the tensor's principal value of largest size."], "caution": "Some of these results are doubtful; see the notes after them.", "values": {"sites": {"Y": {"Vzz_1e21_V_per_m2": 3.5, "asymmetry": 0.0}, "Rh": {"Vzz_1e21_V_per_m2": 6.35, "asymmetry": 0.0}, "P": {"Vzz_1e21_V_per_m2": -0.17, "asymmetry": 0.0, "Vzz_axis": "along ⟨111⟩"}}}, "structure": {"cell": {"a": 6.105}, "sites": [["Y", "4a", 0.0848, 0.0848, 0.0848], ["Rh", "4a", 0.4264, 0.4264, 0.4264], ["P", "4a", 0.8126, 0.8126, 0.8126]], "relaxed_in": "r²SCAN", "starting_structure": "a calculated one from the Open Quantum Materials Database"}, "ground_state": {"method": "r²SCAN", "program": "dft", "energy_above_hull_meV_per_atom": 17, "magnetic_order": "none"}, "notes_on_the_results": {"notes": ["Among the atoms of P, Vzz lies along 4 different directions.", "By Löwdin's projections, P's p orbital along the axis of Vzz holds 1.29 electrons, and the two across it 1.23 each on average. These counts move charge from anions to cations, so they compare only between sites with like neighbours, and to about 0.03 electron. In our tests an imbalance of under 0.2 electron followed the gradient poorly.", "At Y and Rh, a coarser mesh of k-points may change the gradient by up to a quarter, or by 0.04 × 10²¹ V/m² where it is small.", "The remaining notes are on the crystal's structure and ground state.", "Another structure of this formula, one built by analogy with a form of LaRhP, in space group I4_1md, lies 8 meV per atom below the crystal."]}, "run_times": {"this_property": ["r²SCAN single point with electric field gradients, 2 runs (12 atoms): 21 s (432 k-points) and 31 s (864 k-points) on 4 vCPUs.", "r²SCAN single point (12 atoms, 432 k-points): 26 s on 4 vCPUs (AMD EPYC).", "Together these used 5.2 vCPU-minutes."]}}